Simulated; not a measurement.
{"material": "amorphous B₁O₀.₃₃N₀.₇₈ on 4H-SiC", "family": "amorphous insulators on GaN and silicon carbide", "design": {"channel": "4H-SiC", "host": "B", "guest": null, "share": 0.4, "nitrogen": 0.7}, "what": "one periodic stack of amorphous B₁O₀.₃₃N₀.₇₈ and 4H-SiC(0001), with two interfaces", "formula": "B68C120H24N60O24Si120", "method": "Quenched from the melt with the learned potential PET-MAD, and partly relaxed in r²SCAN with the channel's inner planes held. The barriers use this stack's line-up, HSE06 edges for the channel, and dielectric-dependent PBE0 edges for the vibrating glass. The channel is two mirrored halves, whose backs are capped with hydrogen and face each other across a gap.", "check_against_measurements": {"summary": "Barriers for holes were compared with 18 photoemission values from three groups, mostly of simple oxides on GaN. A change of insulator within one group's values was 0.63 eV off, against 1.03 eV for predicting no change, but among the metal oxides alone it was hardly better than predicting no change. Barriers for electrons failed the same check (1.6 eV off, no better than no change), and oxynitrides, the interface's own dipole and the other properties are unchecked.", "properties": {"barrier for holes": {"bar": "missed, with an error in a change of 0.63 eV, where 0.5 was allowed and predicting no change gives 1.03", "least_change_taken_as_resolved": "0.65 eV"}}, "failed": {"barrier for electrons": "an error in a change of 1.63 eV, against a bar of 0.50 and 1.60 for predicting no change"}}, "known_limit": "Against 12 measured cases on GaN and SiC, ten of this method's conduction edges were within about 0.8 eV, as often high as low. MgO's was about 3 eV too low, and that of an oxide of Al and Ti 1.5 eV too high. So a change in the barrier for electrons between insulators was no better than predicting none.", "caveats": ["By our own rule, a cell is partly crystallised if its cations' strongest Bragg peak is over half a perfect crystal's. Glassy ones have 0.15 to 0.4 of it, and some lie between.", "The hybrid's gaps of these glasses can miss those of real films by about 2 eV either way. Silica's is 9.9 eV against a measured 8.9 (Afanas'ev and Stesmans, 2000), and MgO's barriers on GaN are 2.3 eV for holes and 0.1 for electrons, against a measured 1.2 and 2.8 (Supardan and colleagues, 2019)."], "quench_ps": 13.8, "partly_crystallised": false, "strongest_bragg_peak_of_the_cations": 0.194, "barriers_ev": {"electrons": 2.891, "holes": 0.141}, "r2scan_gap_at_one_k_point_ev": 0.623, "largest_force_left_ev_angstrom": 0.096, "structure_from_learned_potential": {"lattice_angstrom": [[9.228, 5.328, 0.0], [-9.228, 5.328, 0.0], [0.0, 0.0, 46.153]], "sites_fractional": [["Si", 0.0006, 0.4972, 0.5955], ["Si", 0.1729, 0.8372, 0.5952], ["Si", 0.0162, 0.0131, 0.5933], ["Si", 0.1768, 0.344, 0.5916], ["Si", 0.3469, 0.6766, 0.5927], ["Si", 0.3364, 0.1734, 0.5926], ["Si", 0.4992, 0.5043, 0.5918], ["Si", 0.6711, 0.8489, 0.5925], ["Si", 0.4981, 0.0044, 0.5932], ["Si", 0.6597, 0.3344, 0.5936], ["Si", 0.8439, 0.6878, 0.596], ["Si", 0.8367, 0.1687, 0.592], ["C", 0.1693, 0.6664, 0.5825], ["C", 0.3336, 0.0043, 0.5798], ["C", 0.1738, 0.177, 0.5789], ["C", 0.3382, 0.5091, 0.5781], ["C", 0.5035, 0.8428, 0.5783], ["C", 0.5008, 0.3389, 0.5787], ["C", 0.6704, 0.6751, 0.5822], ["C", 0.8428, 0.0057, 0.5798], ["C", 0.6679, 0.1706, 0.5805], ["C", 0.8349, 0.5072, 0.5842], ["C", 0.0087, 0.8411, 0.5804], ["C", 0.0035, 0.3368, 0.5803], ["Si", 0.1668, 0.6662, 0.54], ["Si", 0.3328, 0.0003, 0.5391], ["Si", 0.1676, 0.168, 0.5385], ["Si", 0.334, 0.5015, 0.5381], ["Si", 0.5002, 0.8349, 0.5383], ["Si", 0.4998, 0.3338, 0.5384], ["Si", 0.6678, 0.6683, 0.5397], ["Si", 0.8351, 0.0006, 0.5389], ["Si", 0.6661, 0.1669, 0.5392], ["Si", 0.8338, 0.5019, 0.5403], ["Si", 0.0016, 0.8344, 0.5394], ["Si", 0.0007, 0.3342, 0.539], ["C", 0.1667, 0.5, 0.5257], ["C", 0.3333, 0.8333, 0.5257], ["C", 0.1667, 1.0, 0.5257], ["C", 0.3333, 0.3333, 0.5257], ["C", 0.5, 0.6667, 0.5257], ["C", 0.5, 0.1667, 0.5257], ["C", 0.6667, 0.5, 0.5257], ["C", 0.8333, 0.8333, 0.5257], ["C", 0.6667, 1.0, 0.5257], ["C", 0.8333, 0.3333, 0.5257], ["C", 0.0, 0.6667, 0.5257], ["C", 0.0, 0.1667, 0.5257], ["Si", 0.1667, 0.5, 0.4847], ["Si", 0.3333, 0.8333, 0.4847], ["Si", 0.1667, 1.0, 0.4847], ["Si", 0.3333, 0.3333, 0.4847], ["Si", 0.5, 0.6667, 0.4847], ["Si", 0.5, 0.1667, 0.4847], ["Si", 0.6667, 0.5, 0.4847], ["Si", 0.8333, 0.8333, 0.4847], ["Si", 0.6667, 1.0, 0.4847], ["Si", 0.8333, 0.3333, 0.4847], ["Si", 0.0, 0.6667, 0.4847], ["Si", 0.0, 0.1667, 0.4847], ["C", 0.1667, 0.6667, 0.471], ["C", 0.3333, 0.0, 0.471], ["C", 0.1667, 0.1667, 0.471], ["C", 0.3333, 0.5, 0.471], ["C", 0.5, 0.8333, 0.471], ["C", 0.5, 0.3333, 0.471], ["C", 0.6667, 0.6667, 0.471], ["C", 0.8333, 0.0, 0.471], ["C", 0.6667, 0.1667, 0.471], ["C", 0.8333, 0.5, 0.471], ["C", 0.0, 0.8333, 0.471], ["C", 0.0, 0.3333, 0.471], ["Si", 0.1667, 0.6667, 0.4301], ["Si", 0.3333, 0.0, 0.4301], ["Si", 0.1667, 0.1667, 0.4301], ["Si", 0.3333, 0.5, 0.4301], ["Si", 0.5, 0.8333, 0.4301], ["Si", 0.5, 0.3333, 0.4301], ["Si", 0.6667, 0.6667, 0.4301], ["Si", 0.8333, 0.0, 0.4301], ["Si", 0.6667, 0.1667, 0.4301], ["Si", 0.8333, 0.5, 0.4301], ["Si", 0.0, 0.8333, 0.4301], ["Si", 0.0, 0.3333, 0.4301], ["C", 1.0, 0.5, 0.4166], ["C", 0.1667, 0.8333, 0.4166], ["C", 0.0, 0.0, 0.4166], ["C", 0.1667, 0.3333, 0.4166], ["C", 0.3333, 0.6667, 0.4166], ["C", 0.3333, 0.1667, 0.4166], ["C", 0.5, 0.5, 0.4166], ["C", 0.6667, 0.8333, 0.4166], ["C", 0.5, 1.0, 0.4166], ["C", 0.6667, 0.3333, 0.4166], ["C", 0.8333, 0.6667, 0.4166], ["C", 0.8333, 0.1667, 0.4166], ["Si", 1.0, 0.5, 0.3756], ["Si", 0.1667, 0.8333, 0.3756], ["Si", 0.0, 0.0, 0.3756], ["Si", 0.1667, 0.3333, 0.3756], ["Si", 0.3333, 0.6667, 0.3756], ["Si", 0.3333, 0.1667, 0.3756], ["Si", 0.5, 0.5, 0.3756], ["Si", 0.6667, 0.8333, 0.3756], ["Si", 0.5, 1.0, 0.3756], ["Si", 0.6667, 0.3333, 0.3756], ["Si", 0.8333, 0.6667, 0.3756], ["Si", 0.8333, 0.1667, 0.3756], ["C", 0.1667, 0.6667, 0.3619], ["C", 0.3333, 0.0, 0.3619], ["C", 0.1667, 0.1667, 0.3619], ["C", 0.3333, 0.5, 0.3619], ["C", 0.5, 0.8333, 0.3619], ["C", 0.5, 0.3333, 0.3619], ["C", 0.6667, 0.6667, 0.3619], ["C", 0.8333, 0.0, 0.3619], ["C", 0.6667, 0.1667, 0.3619], ["C", 0.8333, 0.5, 0.3619], ["C", 0.0, 0.8333, 0.3619], ["C", 0.0, 0.3333, 0.3619], ["H", 0.1667, 0.6667, 0.3387], ["H", 0.3333, 0.0, 0.3387], ["H", 0.1667, 0.1667, 0.3387], ["H", 0.3333, 0.5, 0.3387], ["H", 0.5, 0.8333, 0.3387], ["H", 0.5, 0.3333, 0.3387], ["H", 0.6667, 0.6667, 0.3387], ["H", 0.8333, 0.0, 0.3387], ["H", 0.6667, 0.1667, 0.3387], ["H", 0.8333, 0.5, 0.3387], ["H", 0.0, 0.8333, 0.3387], ["H", 0.0, 0.3333, 0.3387], ["Si", 0.0067, 0.5001, 0.9999], ["Si", 0.1533, 0.8255, 0.9999], ["Si", 0.9976, 0.0067, 0.0006], ["Si", 0.1654, 0.337, 0.0013], ["Si", 0.3323, 0.6808, 0.0017], ["Si", 0.3229, 0.1634, 0.9987], ["Si", 0.4998, 0.5009, 0.0056], ["Si", 0.6616, 0.8283, 0.0018], ["Si", 0.4993, 0.9977, 0.0011], ["Si", 0.6714, 0.3241, 0.9979], ["Si", 0.8334, 0.6779, 0.9963], ["Si", 0.8317, 0.1607, 0.0011], ["C", 0.1624, 0.6666, 0.0161], ["C", 0.3279, 0.9975, 0.0112], ["C", 0.1668, 0.1711, 0.0148], ["C", 0.334, 0.5066, 0.0123], ["C", 0.5009, 0.8349, 0.0154], ["C", 0.5, 0.3302, 0.0098], ["C", 0.667, 0.6641, 0.0142], ["C", 0.8293, 0.9955, 0.0146], ["C", 0.6663, 0.1638, 0.015], ["C", 0.834, 0.5025, 0.009], ["C", 0.9966, 0.8382, 0.0133], ["C", 0.9967, 0.3308, 0.0139], ["Si", 0.1657, 0.6669, 0.0556], ["Si", 0.3316, 0.9992, 0.0538], ["Si", 0.1663, 0.1667, 0.0551], ["Si", 0.3332, 0.5015, 0.055], ["Si", 0.5002, 0.8342, 0.0555], ["Si", 0.5003, 0.3321, 0.0543], ["Si", 0.6677, 0.6665, 0.0554], ["Si", 0.8327, 0.9994, 0.0551], ["Si", 0.6671, 0.1662, 0.0552], ["Si", 0.834, 0.501, 0.053], ["Si", 0.9994, 0.834, 0.0543], ["Si", 0.9989, 0.3327, 0.0548], ["C", 0.1667, 0.5, 0.0681], ["C", 0.3333, 0.8333, 0.0681], ["C", 0.1667, 1.0, 0.0681], ["C", 0.3333, 0.3333, 0.0681], ["C", 0.5, 0.6667, 0.0681], ["C", 0.5, 0.1667, 0.0681], ["C", 0.6667, 0.5, 0.0681], ["C", 0.8333, 0.8333, 0.0681], ["C", 0.6667, 1.0, 0.0681], ["C", 0.8333, 0.3333, 0.0681], ["C", 0.0, 0.6667, 0.0681], ["C", 0.0, 0.1667, 0.0681], ["Si", 0.1667, 0.5, 0.1091], ["Si", 0.3333, 0.8333, 0.1091], ["Si", 0.1667, 1.0, 0.1091], ["Si", 0.3333, 0.3333, 0.1091], ["Si", 0.5, 0.6667, 0.1091], ["Si", 0.5, 0.1667, 0.1091], ["Si", 0.6667, 0.5, 0.1091], ["Si", 0.8333, 0.8333, 0.1091], ["Si", 0.6667, 1.0, 0.1091], ["Si", 0.8333, 0.3333, 0.1091], ["Si", 0.0, 0.6667, 0.1091], ["Si", 0.0, 0.1667, 0.1091], ["C", 0.1667, 0.6667, 0.1228], ["C", 0.3333, 0.0, 0.1228], ["C", 0.1667, 0.1667, 0.1228], ["C", 0.3333, 0.5, 0.1228], ["C", 0.5, 0.8333, 0.1228], ["C", 0.5, 0.3333, 0.1228], ["C", 0.6667, 0.6667, 0.1228], ["C", 0.8333, 0.0, 0.1228], ["C", 0.6667, 0.1667, 0.1228], ["C", 0.8333, 0.5, 0.1228], ["C", 0.0, 0.8333, 0.1228], ["C", 0.0, 0.3333, 0.1228], ["Si", 0.1667, 0.6667, 0.1637], ["Si", 0.3333, 0.0, 0.1637], ["Si", 0.1667, 0.1667, 0.1637], ["Si", 0.3333, 0.5, 0.1637], ["Si", 0.5, 0.8333, 0.1637], ["Si", 0.5, 0.3333, 0.1637], ["Si", 0.6667, 0.6667, 0.1637], ["Si", 0.8333, 0.0, 0.1637], ["Si", 0.6667, 0.1667, 0.1637], ["Si", 0.8333, 0.5, 0.1637], ["Si", 0.0, 0.8333, 0.1637], ["Si", 0.0, 0.3333, 0.1637], ["C", 1.0, 0.5, 0.1772], ["C", 0.1667, 0.8333, 0.1772], ["C", 0.0, 0.0, 0.1772], ["C", 0.1667, 0.3333, 0.1772], ["C", 0.3333, 0.6667, 0.1772], ["C", 0.3333, 0.1667, 0.1772], ["C", 0.5, 0.5, 0.1772], ["C", 0.6667, 0.8333, 0.1772], ["C", 0.5, 1.0, 0.1772], ["C", 0.6667, 0.3333, 0.1772], ["C", 0.8333, 0.6667, 0.1772], ["C", 0.8333, 0.1667, 0.1772], ["Si", 1.0, 0.5, 0.2182], ["Si", 0.1667, 0.8333, 0.2182], ["Si", 0.0, 0.0, 0.2182], ["Si", 0.1667, 0.3333, 0.2182], ["Si", 0.3333, 0.6667, 0.2182], ["Si", 0.3333, 0.1667, 0.2182], ["Si", 0.5, 0.5, 0.2182], ["Si", 0.6667, 0.8333, 0.2182], ["Si", 0.5, 1.0, 0.2182], ["Si", 0.6667, 0.3333, 0.2182], ["Si", 0.8333, 0.6667, 0.2182], ["Si", 0.8333, 0.1667, 0.2182], ["C", 0.1667, 0.6667, 0.2319], ["C", 0.3333, 0.0, 0.2319], ["C", 0.1667, 0.1667, 0.2319], ["C", 0.3333, 0.5, 0.2319], ["C", 0.5, 0.8333, 0.2319], ["C", 0.5, 0.3333, 0.2319], ["C", 0.6667, 0.6667, 0.2319], ["C", 0.8333, 0.0, 0.2319], ["C", 0.6667, 0.1667, 0.2319], ["C", 0.8333, 0.5, 0.2319], ["C", 0.0, 0.8333, 0.2319], ["C", 0.0, 0.3333, 0.2319], ["H", 0.1667, 0.6667, 0.2551], ["H", 0.3333, 0.0, 0.2551], ["H", 0.1667, 0.1667, 0.2551], ["H", 0.3333, 0.5, 0.2551], ["H", 0.5, 0.8333, 0.2551], ["H", 0.5, 0.3333, 0.2551], ["H", 0.6667, 0.6667, 0.2551], ["H", 0.8333, 0.0, 0.2551], ["H", 0.6667, 0.1667, 0.2551], ["H", 0.8333, 0.5, 0.2551], ["H", 0.0, 0.8333, 0.2551], ["H", 0.0, 0.3333, 0.2551], ["B", 0.0107, 0.8613, 0.7343], ["B", 0.4875, 0.2694, 0.6439], ["N", 0.7933, 0.1872, 0.795], ["O", 0.0693, 0.3827, 0.9209], ["B", 0.2068, 0.8139, 0.7855], ["B", 0.0976, 0.4077, 0.9498], ["B", 0.3783, 0.608, 0.8641], ["N", 0.5127, 0.3104, 0.6739], ["O", 0.8063, 0.5127, 0.8299], ["B", 0.8907, 0.1736, 0.871], ["N", 0.3401, 0.4579, 0.6722], ["N", 0.2211, 0.2432, 0.8887], ["N", 0.0538, 0.6993, 0.7773], ["B", 0.7229, 0.7724, 0.9443], ["O", 0.6138, 0.3119, 0.6282], ["O", 0.4751, 0.997, 0.6292], ["B", 0.1774, 0.6673, 0.8608], ["N", 0.807, 0.9267, 0.9295], ["B", 0.3977, 0.939, 0.8222], ["O", 0.6238, 0.5739, 0.8152], ["B", 0.0283, 0.5516, 0.6563], ["N", 0.4542, 0.8114, 0.9219], ["B", 0.6934, 0.1883, 0.7733], ["B", 0.058, 0.3611, 0.8413], ["N", 0.4253, 0.1383, 0.9186], ["B", 0.2327, 0.9701, 0.7422], ["N", 0.7454, 0.5626, 0.8982], ["B", 0.8643, 0.1108, 0.7854], ["B", 0.7423, 0.0203, 0.6439], ["B", 0.3307, 0.7239, 0.9031], ["B", 0.3309, 0.6838, 0.8173], ["N", 0.06, 0.0288, 0.6302], ["B", 0.9559, 0.7637, 0.783], ["N", 0.5147, 0.9493, 0.8386], ["N", 0.0633, 0.8956, 0.6732], ["B", 0.8649, 0.042, 0.9511], ["B", 0.3392, 0.4426, 0.6411], ["O", 0.8501, 0.825, 0.8868], ["N", 0.3217, 0.7341, 0.9666], ["N", 0.3141, 0.913, 0.6747], ["B", 0.5588, 0.2216, 0.9077], ["O", 0.2065, 0.3635, 0.6273], ["N", 0.9926, 0.7454, 0.9153], ["N", 0.627, 0.8703, 0.7208], ["N", 0.6784, 0.3117, 0.7675], ["B", 0.4433, 0.8568, 0.9506], ["O", 0.4086, 0.2607, 0.8566], ["N", 0.6133, 0.3801, 0.7171], ["N", 0.9471, 0.5036, 0.8975], ["B", 0.6892, 0.975, 0.7462], ["O", 0.1269, 0.3052, 0.826], ["B", 0.8637, 0.945, 0.9014], ["N", 0.2006, 0.8411, 0.6321], ["B", 0.5354, 0.729, 0.7324], ["O", 0.3939, 0.6898, 0.6277], ["N", 0.3592, 0.0507, 0.8215], ["N", 0.504, 0.1069, 0.7073], ["B", 0.0102, 0.4087, 0.8975], ["N", 0.8349, 0.1621, 0.6293], ["B", 0.9413, 0.5263, 0.8346], ["B", 0.3704, 0.9696, 0.7021], ["N", 0.241, 0.1651, 0.811], ["N", 0.8798, 0.7499, 0.6334], ["B", 0.3453, 0.9273, 0.6439], ["B", 0.3668, 0.3104, 0.8815], ["B", 0.9989, 0.8945, 0.6457], ["N", 0.601, 0.6603, 0.9229], ["N", 0.4436, 0.5982, 0.7168], ["B", 0.6278, 0.4439, 0.688], ["N", 0.9822, 0.7198, 0.725], ["B", 0.2709, 0.0563, 0.7983], ["B", 0.6179, 0.1167, 0.7259], ["N", 0.5267, 0.9984, 0.9635], ["O", 0.0551, 0.6503, 0.8461], ["B", 0.6676, 0.1314, 0.9596], ["B", 0.1423, 0.1838, 0.9594], ["B", 0.7976, 0.6597, 0.6557], ["N", 0.5265, 0.7467, 0.673], ["B", 0.8396, 0.2546, 0.8233], ["B", 0.4354, 0.6007, 0.686], ["O", 0.4708, 0.4922, 0.6272], ["N", 0.307, 0.8027, 0.8047], ["B", 0.6016, 0.5417, 0.9056], ["B", 0.5127, 0.5954, 0.8244], ["B", 0.0422, 0.6497, 0.7073], ["B", 0.7881, 0.4499, 0.8983], ["N", 0.0723, 0.656, 0.6762], ["N", 0.7868, 0.1505, 0.8483], ["B", 0.048, 0.6575, 0.9029], ["B", 0.1345, 0.027, 0.692], ["N", 0.7237, 0.0187, 0.6748], ["B", 0.0303, 0.6549, 0.7477], ["B", 0.9073, 0.2949, 0.6454], ["B", 0.7942, 0.1619, 0.6881], ["B", 0.6278, 0.8793, 0.6899], ["N", 0.2785, 0.6338, 0.8463], ["O", 0.7561, 0.1917, 0.7139], ["O", 0.4871, 0.5896, 0.8531], ["N", 0.9571, 0.4022, 0.8284], ["N", 0.3407, 0.188, 0.6308], ["B", 0.1663, 0.6734, 0.9611], ["B", 0.3565, 0.4659, 0.7327], ["B", 0.2011, 0.1365, 0.6457], ["N", 0.0694, 0.5147, 0.9638], ["B", 0.0863, 0.2154, 0.8865], ["O", 0.3529, 0.4737, 0.7624], ["B", 0.7651, 0.6054, 0.8185], ["N", 0.9333, 0.0913, 0.8876], ["B", 0.3438, 0.1708, 0.8342], ["N", 0.1592, 0.3291, 0.9633], ["N", 0.2396, 0.962, 0.7737], ["B", 0.9282, 0.9802, 0.7714], ["N", 0.0025, 0.0587, 0.9641], ["N", 0.1964, 0.1688, 0.6771], ["N", 0.1032, 0.7674, 0.9636], ["N", 0.1344, 0.0008, 0.7236], ["N", 0.7218, 0.575, 0.6759], ["N", 0.6585, 0.8825, 0.6287], ["O", 0.9005, 0.2858, 0.6746], ["O", 0.2982, 0.904, 0.7274], ["N", 0.8149, 0.008, 0.7617], ["B", 0.4943, 0.6968, 0.9148], ["B", 0.9743, 0.7482, 0.9466], ["B", 0.6445, 0.0403, 0.845], ["N", 0.6212, 0.0606, 0.7541], ["N", 0.6908, 0.2998, 0.8984], ["O", 0.6435, 0.7964, 0.9676], ["N", 0.991, 0.0989, 0.7935], ["B", 0.6543, 0.3594, 0.7438], ["N", 0.8058, 0.1297, 0.9627], ["B", 0.1531, 0.8239, 0.6653], ["N", 0.8385, 0.7251, 0.9596], ["O", 0.6732, 0.266, 0.964], ["B", 0.3481, 0.1517, 0.9386], ["O", 0.5352, 0.7237, 0.7618], ["N", 0.2758, 0.1658, 0.9616], ["B", 0.5244, 0.7716, 0.6427], ["N", 0.984, 0.4518, 0.6344], ["O", 0.4767, 0.4181, 0.8982], ["B", 0.1206, 0.1894, 0.81], ["B", 0.8596, 0.7128, 0.8995], ["N", 0.0304, 0.3244, 0.8727], ["O", 0.8717, 0.7338, 0.8068], ["B", 0.5267, 0.2449, 0.6996], ["B", 0.2716, 0.3198, 0.6892], ["O", 0.2789, 0.3355, 0.7189], ["N", 0.4192, 0.6248, 0.806], ["O", 0.0698, 0.5747, 0.7291], ["N", 0.9506, 0.8631, 0.7624], ["N", 0.1964, 0.7098, 0.891], ["B", 0.4345, 0.6047, 0.776], ["N", 0.3756, 0.6234, 0.8938]]}, "structure_after_r2scan": {"lattice_angstrom": [[9.228, 5.328, 0.0], [-9.228, 5.328, 0.0], [0.0, 0.0, 46.153]], "sites_fractional": [["Si", 0.9988, 0.4931, 0.5959], ["Si", 0.1713, 0.8333, 0.5956], ["Si", 0.0137, 0.0091, 0.5938], ["Si", 0.1753, 0.3403, 0.5919], ["Si", 0.3453, 0.6729, 0.5929], ["Si", 0.3351, 0.1698, 0.593], ["Si", 0.498, 0.5012, 0.5921], ["Si", 0.6689, 0.8448, 0.5927], ["Si", 0.4965, 0.0007, 0.5936], ["Si", 0.6584, 0.3314, 0.5939], ["Si", 0.8421, 0.6836, 0.5962], ["Si", 0.8347, 0.165, 0.5924], ["C", 0.168, 0.6632, 0.5825], ["C", 0.3326, 0.0013, 0.5799], ["C", 0.1722, 0.1735, 0.579], ["C", 0.3368, 0.5058, 0.5781], ["C", 0.5018, 0.8397, 0.5783], ["C", 0.4998, 0.3363, 0.5787], ["C", 0.669, 0.672, 0.582], ["C", 0.8409, 0.0025, 0.5798], ["C", 0.6666, 0.1679, 0.5807], ["C", 0.8336, 0.504, 0.5841], ["C", 0.007, 0.838, 0.5803], ["C", 0.0022, 0.3334, 0.5803], ["Si", 0.1665, 0.6654, 0.5402], ["Si", 0.3327, 0.9999, 0.5393], ["Si", 0.1675, 0.1674, 0.5388], ["Si", 0.3337, 0.501, 0.5383], ["Si", 0.4998, 0.8344, 0.5385], ["Si", 0.4995, 0.3334, 0.5387], ["Si", 0.6674, 0.6675, 0.5399], ["Si", 0.8349, 0.0, 0.5391], ["Si", 0.6658, 0.1663, 0.5394], ["Si", 0.8334, 0.5012, 0.5405], ["Si", 0.0014, 0.834, 0.5396], ["Si", 0.0006, 0.3336, 0.5392], ["C", 0.1667, 0.5, 0.5257], ["C", 0.3333, 0.8333, 0.5257], ["C", 0.1667, 1.0, 0.5257], ["C", 0.3333, 0.3333, 0.5257], ["C", 0.5, 0.6667, 0.5257], ["C", 0.5, 0.1667, 0.5257], ["C", 0.6667, 0.5, 0.5257], ["C", 0.8333, 0.8333, 0.5257], ["C", 0.6667, 1.0, 0.5257], ["C", 0.8333, 0.3333, 0.5257], ["C", 0.0, 0.6667, 0.5257], ["C", 0.0, 0.1667, 0.5257], ["Si", 0.1667, 0.5, 0.4847], ["Si", 0.3333, 0.8333, 0.4847], ["Si", 0.1667, 1.0, 0.4847], ["Si", 0.3333, 0.3333, 0.4847], ["Si", 0.5, 0.6667, 0.4847], ["Si", 0.5, 0.1667, 0.4847], ["Si", 0.6667, 0.5, 0.4847], ["Si", 0.8333, 0.8333, 0.4847], ["Si", 0.6667, 1.0, 0.4847], ["Si", 0.8333, 0.3333, 0.4847], ["Si", 0.0, 0.6667, 0.4847], ["Si", 0.0, 0.1667, 0.4847], ["C", 0.1667, 0.6667, 0.471], ["C", 0.3333, 0.0, 0.471], ["C", 0.1667, 0.1667, 0.471], ["C", 0.3333, 0.5, 0.471], ["C", 0.5, 0.8333, 0.471], ["C", 0.5, 0.3333, 0.471], ["C", 0.6667, 0.6667, 0.471], ["C", 0.8333, 0.0, 0.471], ["C", 0.6667, 0.1667, 0.471], ["C", 0.8333, 0.5, 0.471], ["C", 0.0, 0.8333, 0.471], ["C", 0.0, 0.3333, 0.471], ["Si", 0.1667, 0.6667, 0.4301], ["Si", 0.3333, 0.0, 0.4301], ["Si", 0.1667, 0.1667, 0.4301], ["Si", 0.3333, 0.5, 0.4301], ["Si", 0.5, 0.8333, 0.4301], ["Si", 0.5, 0.3333, 0.4301], ["Si", 0.6667, 0.6667, 0.4301], ["Si", 0.8333, 0.0, 0.4301], ["Si", 0.6667, 0.1667, 0.4301], ["Si", 0.8333, 0.5, 0.4301], ["Si", 0.0, 0.8333, 0.4301], ["Si", 0.0, 0.3333, 0.4301], ["C", 1.0, 0.5, 0.4166], ["C", 0.1667, 0.8333, 0.4166], ["C", 0.0, 0.0, 0.4166], ["C", 0.1667, 0.3333, 0.4166], ["C", 0.3333, 0.6667, 0.4166], ["C", 0.3333, 0.1667, 0.4166], ["C", 0.5, 0.5, 0.4166], ["C", 0.6667, 0.8333, 0.4166], ["C", 0.5, 1.0, 0.4166], ["C", 0.6667, 0.3333, 0.4166], ["C", 0.8333, 0.6667, 0.4166], ["C", 0.8333, 0.1667, 0.4166], ["Si", 1.0, 0.5, 0.3756], ["Si", 0.1667, 0.8333, 0.3756], ["Si", 0.0, 0.0, 0.3756], ["Si", 0.1667, 0.3333, 0.3756], ["Si", 0.3333, 0.6667, 0.3756], ["Si", 0.3333, 0.1667, 0.3756], ["Si", 0.5, 0.5, 0.3756], ["Si", 0.6667, 0.8333, 0.3756], ["Si", 0.5, 1.0, 0.3756], ["Si", 0.6667, 0.3333, 0.3756], ["Si", 0.8333, 0.6667, 0.3756], ["Si", 0.8333, 0.1667, 0.3756], ["C", 0.1667, 0.6667, 0.3619], ["C", 0.3333, 0.0, 0.3619], ["C", 0.1667, 0.1667, 0.3619], ["C", 0.3333, 0.5, 0.3619], ["C", 0.5, 0.8333, 0.3619], ["C", 0.5, 0.3333, 0.3619], ["C", 0.6667, 0.6667, 0.3619], ["C", 0.8333, 0.0, 0.3619], ["C", 0.6667, 0.1667, 0.3619], ["C", 0.8333, 0.5, 0.3619], ["C", 0.0, 0.8333, 0.3619], ["C", 0.0, 0.3333, 0.3619], ["H", 0.1667, 0.6667, 0.3387], ["H", 0.3333, 0.0, 0.3387], ["H", 0.1667, 0.1667, 0.3387], ["H", 0.3333, 0.5, 0.3387], ["H", 0.5, 0.8333, 0.3387], ["H", 0.5, 0.3333, 0.3387], ["H", 0.6667, 0.6667, 0.3387], ["H", 0.8333, 0.0, 0.3387], ["H", 0.6667, 0.1667, 0.3387], ["H", 0.8333, 0.5, 0.3387], ["H", 0.0, 0.8333, 0.3387], ["H", 0.0, 0.3333, 0.3387], ["Si", 0.0058, 0.4974, 0.9994], ["Si", 0.1523, 0.8217, 0.9993], ["Si", 0.9964, 0.0025, 0.9998], ["Si", 0.1643, 0.3334, 0.0008], ["Si", 0.3304, 0.6771, 0.0012], ["Si", 0.321, 0.1605, 0.998], ["Si", 0.4996, 0.499, 0.0055], ["Si", 0.6588, 0.8239, 0.0014], ["Si", 0.4973, 0.9938, 0.0002], ["Si", 0.6698, 0.3198, 0.9977], ["Si", 0.8317, 0.6729, 0.9964], ["Si", 0.8307, 0.1573, 0.0002], ["C", 0.1612, 0.6636, 0.0162], ["C", 0.327, 0.9953, 0.011], ["C", 0.1654, 0.1676, 0.0147], ["C", 0.3328, 0.5033, 0.0125], ["C", 0.499, 0.832, 0.0153], ["C", 0.499, 0.3276, 0.0097], ["C", 0.6661, 0.6615, 0.0147], ["C", 0.828, 0.9922, 0.0143], ["C", 0.6651, 0.1599, 0.0149], ["C", 0.8324, 0.4985, 0.0094], ["C", 0.9959, 0.8346, 0.0133], ["C", 0.9958, 0.3278, 0.0138], ["Si", 0.1654, 0.6665, 0.0554], ["Si", 0.3312, 0.9985, 0.0534], ["Si", 0.1659, 0.1659, 0.0547], ["Si", 0.333, 0.5012, 0.0548], ["Si", 0.4999, 0.8337, 0.0552], ["Si", 0.5002, 0.332, 0.0542], ["Si", 0.6677, 0.6662, 0.0553], ["Si", 0.8324, 0.9987, 0.0547], ["Si", 0.667, 0.1653, 0.0548], ["Si", 0.8338, 0.5, 0.0528], ["Si", 0.9994, 0.8335, 0.054], ["Si", 0.9985, 0.3319, 0.0545], ["C", 0.1667, 0.5, 0.0681], ["C", 0.3333, 0.8333, 0.0681], ["C", 0.1667, 1.0, 0.0681], ["C", 0.3333, 0.3333, 0.0681], ["C", 0.5, 0.6667, 0.0681], ["C", 0.5, 0.1667, 0.0681], ["C", 0.6667, 0.5, 0.0681], ["C", 0.8333, 0.8333, 0.0681], ["C", 0.6667, 1.0, 0.0681], ["C", 0.8333, 0.3333, 0.0681], ["C", 0.0, 0.6667, 0.0681], ["C", 0.0, 0.1667, 0.0681], ["Si", 0.1667, 0.5, 0.1091], ["Si", 0.3333, 0.8333, 0.1091], ["Si", 0.1667, 1.0, 0.1091], ["Si", 0.3333, 0.3333, 0.1091], ["Si", 0.5, 0.6667, 0.1091], ["Si", 0.5, 0.1667, 0.1091], ["Si", 0.6667, 0.5, 0.1091], ["Si", 0.8333, 0.8333, 0.1091], ["Si", 0.6667, 1.0, 0.1091], ["Si", 0.8333, 0.3333, 0.1091], ["Si", 0.0, 0.6667, 0.1091], ["Si", 0.0, 0.1667, 0.1091], ["C", 0.1667, 0.6667, 0.1228], ["C", 0.3333, 0.0, 0.1228], ["C", 0.1667, 0.1667, 0.1228], ["C", 0.3333, 0.5, 0.1228], ["C", 0.5, 0.8333, 0.1228], ["C", 0.5, 0.3333, 0.1228], ["C", 0.6667, 0.6667, 0.1228], ["C", 0.8333, 0.0, 0.1228], ["C", 0.6667, 0.1667, 0.1228], ["C", 0.8333, 0.5, 0.1228], ["C", 0.0, 0.8333, 0.1228], ["C", 0.0, 0.3333, 0.1228], ["Si", 0.1667, 0.6667, 0.1637], ["Si", 0.3333, 0.0, 0.1637], ["Si", 0.1667, 0.1667, 0.1637], ["Si", 0.3333, 0.5, 0.1637], ["Si", 0.5, 0.8333, 0.1637], ["Si", 0.5, 0.3333, 0.1637], ["Si", 0.6667, 0.6667, 0.1637], ["Si", 0.8333, 0.0, 0.1637], ["Si", 0.6667, 0.1667, 0.1637], ["Si", 0.8333, 0.5, 0.1637], ["Si", 0.0, 0.8333, 0.1637], ["Si", 0.0, 0.3333, 0.1637], ["C", 1.0, 0.5, 0.1772], ["C", 0.1667, 0.8333, 0.1772], ["C", 0.0, 0.0, 0.1772], ["C", 0.1667, 0.3333, 0.1772], ["C", 0.3333, 0.6667, 0.1772], ["C", 0.3333, 0.1667, 0.1772], ["C", 0.5, 0.5, 0.1772], ["C", 0.6667, 0.8333, 0.1772], ["C", 0.5, 1.0, 0.1772], ["C", 0.6667, 0.3333, 0.1772], ["C", 0.8333, 0.6667, 0.1772], ["C", 0.8333, 0.1667, 0.1772], ["Si", 1.0, 0.5, 0.2182], ["Si", 0.1667, 0.8333, 0.2182], ["Si", 0.0, 0.0, 0.2182], ["Si", 0.1667, 0.3333, 0.2182], ["Si", 0.3333, 0.6667, 0.2182], ["Si", 0.3333, 0.1667, 0.2182], ["Si", 0.5, 0.5, 0.2182], ["Si", 0.6667, 0.8333, 0.2182], ["Si", 0.5, 1.0, 0.2182], ["Si", 0.6667, 0.3333, 0.2182], ["Si", 0.8333, 0.6667, 0.2182], ["Si", 0.8333, 0.1667, 0.2182], ["C", 0.1667, 0.6667, 0.2319], ["C", 0.3333, 0.0, 0.2319], ["C", 0.1667, 0.1667, 0.2319], ["C", 0.3333, 0.5, 0.2319], ["C", 0.5, 0.8333, 0.2319], ["C", 0.5, 0.3333, 0.2319], ["C", 0.6667, 0.6667, 0.2319], ["C", 0.8333, 0.0, 0.2319], ["C", 0.6667, 0.1667, 0.2319], ["C", 0.8333, 0.5, 0.2319], ["C", 0.0, 0.8333, 0.2319], ["C", 0.0, 0.3333, 0.2319], ["H", 0.1667, 0.6667, 0.2551], ["H", 0.3333, 0.0, 0.2551], ["H", 0.1667, 0.1667, 0.2551], ["H", 0.3333, 0.5, 0.2551], ["H", 0.5, 0.8333, 0.2551], ["H", 0.5, 0.3333, 0.2551], ["H", 0.6667, 0.6667, 0.2551], ["H", 0.8333, 0.0, 0.2551], ["H", 0.6667, 0.1667, 0.2551], ["H", 0.8333, 0.5, 0.2551], ["H", 0.0, 0.8333, 0.2551], ["H", 0.0, 0.3333, 0.2551], ["B", 0.0066, 0.8495, 0.7342], ["B", 0.4856, 0.2643, 0.6441], ["N", 0.785, 0.1689, 0.7946], ["O", 0.0477, 0.3603, 0.9218], ["B", 0.2024, 0.797, 0.7857], ["B", 0.0911, 0.3986, 0.9496], ["B", 0.3688, 0.5859, 0.8642], ["N", 0.5102, 0.3033, 0.674], ["O", 0.7991, 0.491, 0.8283], ["B", 0.8811, 0.154, 0.8704], ["N", 0.3375, 0.4496, 0.6721], ["N", 0.2057, 0.2214, 0.894], ["N", 0.0484, 0.6839, 0.7772], ["B", 0.7131, 0.76, 0.9442], ["O", 0.6123, 0.3079, 0.6283], ["O", 0.473, 0.9914, 0.6293], ["B", 0.1667, 0.6441, 0.8608], ["N", 0.8, 0.9132, 0.9301], ["B", 0.3894, 0.9183, 0.8232], ["O", 0.6126, 0.549, 0.8151], ["B", 0.0294, 0.5438, 0.6566], ["N", 0.4482, 0.7986, 0.9215], ["B", 0.6859, 0.1689, 0.7728], ["B", 0.0526, 0.3437, 0.8417], ["N", 0.4134, 0.1131, 0.9191], ["B", 0.2299, 0.9595, 0.7428], ["N", 0.7319, 0.5414, 0.8984], ["B", 0.8598, 0.0961, 0.7852], ["B", 0.744, 0.0133, 0.6442], ["B", 0.322, 0.706, 0.903], ["B", 0.3226, 0.6637, 0.8176], ["N", 0.0576, 0.0228, 0.6305], ["B", 0.9489, 0.7468, 0.7825], ["N", 0.5066, 0.9275, 0.8396], ["N", 0.0615, 0.8879, 0.6731], ["B", 0.8602, 0.033, 0.9506], ["B", 0.3376, 0.4365, 0.6413], ["O", 0.8386, 0.8051, 0.8878], ["N", 0.318, 0.7328, 0.9668], ["N", 0.3115, 0.9049, 0.6748], ["B", 0.5448, 0.1984, 0.9071], ["O", 0.2049, 0.3587, 0.6273], ["N", 0.9799, 0.7233, 0.9156], ["N", 0.6267, 0.858, 0.7205], ["N", 0.6648, 0.2887, 0.7667], ["B", 0.4411, 0.8496, 0.9498], ["O", 0.3854, 0.2335, 0.8593], ["N", 0.6097, 0.3718, 0.7173], ["N", 0.9333, 0.4832, 0.8973], ["B", 0.688, 0.9618, 0.7457], ["O", 0.1194, 0.282, 0.8278], ["B", 0.853, 0.9264, 0.9016], ["N", 0.1986, 0.8331, 0.6323], ["B", 0.531, 0.7186, 0.7324], ["O", 0.3919, 0.685, 0.6277], ["N", 0.3475, 0.0278, 0.8233], ["N", 0.5045, 0.0999, 0.707], ["B", 0.997, 0.3895, 0.8974], ["N", 0.8349, 0.1562, 0.6296], ["B", 0.935, 0.5054, 0.8335], ["B", 0.3705, 0.9629, 0.7023], ["N", 0.2342, 0.1462, 0.8117], ["N", 0.8781, 0.7422, 0.6334], ["B", 0.3432, 0.9197, 0.6443], ["B", 0.349, 0.2873, 0.8843], ["B", 0.997, 0.8878, 0.6459], ["N", 0.5932, 0.645, 0.9234], ["N", 0.4402, 0.5885, 0.7166], ["B", 0.6247, 0.4361, 0.6884], ["N", 0.9802, 0.7087, 0.725], ["B", 0.2638, 0.0368, 0.7993], ["B", 0.617, 0.1072, 0.7257], ["N", 0.5257, 0.992, 0.9629], ["O", 0.046, 0.6291, 0.8461], ["B", 0.6654, 0.1262, 0.9586], ["B", 0.1405, 0.1808, 0.958], ["B", 0.7953, 0.6512, 0.6558], ["N", 0.5261, 0.7381, 0.6728], ["B", 0.8323, 0.2363, 0.8227], ["B", 0.4334, 0.5919, 0.6859], ["O", 0.4697, 0.4876, 0.6273], ["N", 0.3002, 0.7832, 0.8051], ["B", 0.59, 0.522, 0.9062], ["B", 0.5014, 0.5702, 0.8243], ["B", 0.0373, 0.6366, 0.7075], ["B", 0.7748, 0.4288, 0.898], ["N", 0.0704, 0.6466, 0.6765], ["N", 0.7802, 0.1331, 0.8477], ["B", 0.0362, 0.6357, 0.9029], ["B", 0.1324, 0.018, 0.6925], ["N", 0.7277, 0.0106, 0.6751], ["B", 0.0265, 0.6411, 0.7476], ["B", 0.9088, 0.2888, 0.6457], ["B", 0.7965, 0.1543, 0.6883], ["B", 0.6293, 0.8696, 0.6898], ["N", 0.2688, 0.6118, 0.8465], ["O", 0.755, 0.1828, 0.7136], ["O", 0.4739, 0.5616, 0.8532], ["N", 0.952, 0.3822, 0.8281], ["N", 0.339, 0.1834, 0.6311], ["B", 0.1634, 0.6679, 0.9603], ["B", 0.352, 0.4563, 0.7325], ["B", 0.1986, 0.1291, 0.646], ["N", 0.0704, 0.5105, 0.9639], ["B", 0.0729, 0.1965, 0.8878], ["O", 0.3466, 0.4635, 0.762], ["B", 0.755, 0.5818, 0.8174], ["N", 0.9201, 0.0713, 0.8878], ["B", 0.3301, 0.1479, 0.8358], ["N", 0.1582, 0.3253, 0.9631], ["N", 0.2351, 0.945, 0.7744], ["B", 0.9249, 0.9664, 0.7715], ["N", 0.0002, 0.0562, 0.9639], ["N", 0.1939, 0.1603, 0.6772], ["N", 0.0976, 0.7587, 0.9637], ["N", 0.1321, 0.9901, 0.724], ["N", 0.7198, 0.5674, 0.6761], ["N", 0.6573, 0.8763, 0.6288], ["O", 0.9055, 0.279, 0.6749], ["O", 0.2995, 0.8989, 0.7277], ["N", 0.8145, 0.9958, 0.7609], ["B", 0.4871, 0.6823, 0.9146], ["B", 0.9675, 0.7364, 0.9462], ["B", 0.6383, 0.0199, 0.8445], ["N", 0.6173, 0.0442, 0.7532], ["N", 0.6781, 0.2777, 0.8987], ["O", 0.6326, 0.7834, 0.9677], ["N", 0.9847, 0.0821, 0.794], ["B", 0.6488, 0.3499, 0.7443], ["N", 0.8021, 0.1229, 0.9622], ["B", 0.1509, 0.8163, 0.6656], ["N", 0.8325, 0.7156, 0.96], ["O", 0.6707, 0.2604, 0.9643], ["B", 0.3383, 0.1385, 0.9377], ["O", 0.5276, 0.7146, 0.7619], ["N", 0.2725, 0.1609, 0.9612], ["B", 0.5233, 0.7649, 0.6428], ["N", 0.982, 0.4447, 0.6343], ["O", 0.4628, 0.3971, 0.9006], ["B", 0.1141, 0.1705, 0.8107], ["B", 0.846, 0.6908, 0.8998], ["N", 0.0206, 0.305, 0.8733], ["O", 0.8584, 0.7119, 0.8055], ["B", 0.5267, 0.2374, 0.6994], ["B", 0.2685, 0.311, 0.6892], ["O", 0.2749, 0.3256, 0.7188], ["N", 0.4122, 0.6066, 0.8062], ["O", 0.064, 0.5591, 0.7288], ["N", 0.9471, 0.8494, 0.7623], ["N", 0.1842, 0.6848, 0.8915], ["B", 0.4282, 0.5938, 0.7759], ["N", 0.3689, 0.607, 0.894]]}, "definitions": "The barrier for holes is the channel's valence edge less the insulator's, and that for electrons is the insulator's conduction edge less the channel's. By our own rule, the glass's valence edge passes over one filled level for every 20 anions, which in oxides usually puts it 0.2 to 0.7 eV under the highest, and with nitrogen can put it further. Its conduction edge passes over up to as many empty levels that are spread over fewer than ten atoms.", "run_times": ["r²SCAN and HSE06 on the channel's crystal (8 atoms): 8 s on 16 vCPUs (Intel Xeon).", "melt, quench and vibrations of the glass with PET-MAD, 6 runs (150 atoms): 3,141 to 7,347 s each on 4 vCPUs (AMD EPYC).", "r²SCAN relaxation of the glass in the DFT code, 6 runs (150 atoms): 185 to 853 s each on 16 vCPUs (AMD EPYC, Intel Xeon).", "levels of the glass in the DFT code, once with HSE06 and twice with dielectric-dependent PBE0, 6 runs (150 atoms): 237 to 1,122 s each on 16 vCPUs (AMD EPYC, Intel Xeon).", "melt and quench of the insulator on the channel with PET-MAD, 10 runs (320 atoms): 1,036 to 2,466 s each on 16 vCPUs (AMD EPYC).", "r²SCAN relaxation of the stack in the DFT code, 10 runs (416 atoms): 170 to 564 s each on 16 vCPUs (AMD EPYC, Intel Xeon)."]}